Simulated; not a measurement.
{"formula": "Mg2SnGeP4", "space_group": "I-4", "property": "point defect", "of": {"defect": "Li on Mg's site", "site": ["Mg", "2c", 0, 0.5, 0.25]}, "method": {"name": "DD-RSH-CAM supercell at one k-point, with the atoms held where r²SCAN left them after a search in PBEsol, and corrected for its size", "program": "VASP 6.6.1, with our DFT code for the band gap and the permittivities, and pydefect 0.10.1 for the correction", "known_error": "Four deep acceptors' levels were 0.4 to 1.2 eV deeper than measured."}, "notes": ["VASP then ran DD-RSH-CAM on four of the defect's structures and on the perfect cell, with the atoms held. Those are the states that were stable in r²SCAN or might become so, and the hybrid hasn't tested any other charge. The valence-band top is the perfect cell's highest level, moved by r²SCAN's step from its k-point to the true top, and the gap of 2.4 eV is DD-RSH-CAM's by our DFT code. These values leave out spin–orbit coupling, which hardly changes the ground state's gap. DD-RSH-CAM's share of exact exchange falls from 100% at short range to 12% at long range, which is the inverse of the crystal's electronic permittivity, and is half way between at 0.4 Å.", "The remaining notes are on the crystal's structure and ground state.", "The gap in r²SCAN is typically 20 to 30% too narrow, by our tests."], "caution": "Some of these results are doubtful; see the notes after them.", "structure": {"cell": {"a": 5.827, "c": 11.085}, "sites": [["Mg", "2a", 0, 0, 0], ["Mg", "2c", 0, 0.5, 0.25], ["Sn", "2b", 0, 0, 0.5], ["Ge", "2d", 0, 0.5, 0.75], ["P", "8g", 0.2329, 0.2652, 0.6309]], "relaxed_in": "r²SCAN", "starting_structure": "a calculated one from the Open Quantum Materials Database"}, "values": {"stable_charges": null, "transition_levels": null}, "ground_state": {"method": "r²SCAN", "program": "our DFT code", "energy_above_hull_meV_per_atom": 7, "magnetic_order": "none"}, "notes_on_the_results": {"notes": ["Charges from +3 to −1 were calculated, in a supercell of 48 atoms whose images lie 10.8 Å apart. There, at one mean-value k-point, away from Γ, VASP relaxed 16 defect structures with PBEsol, and then, with r²SCAN, the best at each charge that the defect held. A relaxation stops, often at its first step in the second functional, once it is predicted to gain under 4 meV more in the first or 8 meV in the second, and that gain is counted. One that runs out of steps may have up to 50 meV left. The size correction (after Kumagai and Oba) uses a static permittivity of 10.5 to 11.1 by axis. Of two sites it is on the one that is lowest at a charge of −1, by 0.04 eV in PBEsol. Its other charges were started only there, and on another site its levels may differ.", "Its levels in DD-RSH-CAM aren't settled, since at a charge of 0 a carrier has a wide orbital, which in so small a cell gains up to 0.2 eV too much by exchange with itself.", "Counting from the valence-band top, the study from r²SCAN's energies, in HSE06's gap of 2.3 eV, has (0/−1) at 0.10 eV. That puts (0/−1) 2.17 eV below HSE06's conduction-band bottom.", "These further numbers aren't settled. By DD-RSH-CAM's own states, at +2, +1, 0 and −1, (0/−1) lies 0.40 eV above the valence-band top. The energy of so spread a hole depends on the cell. At its one k-point, the perfect crystal's highest filled level lies 0.23 eV below the valence-band top, and the hole gains up to 0.22 eV by exchange with itself."]}, "run_times": {"this_property": ["Our DFT code, r²SCAN DFPT permittivity and Born charges with their ground state (8 atoms, 75 k-points, 7×7×7 k-mesh for the density and further k-points of its own for the field's response): 30 s on 16 vCPUs (AMD EPYC).", "Our DFT code, RPA@r²SCAN dielectric matrix at one q-point with its ground state (8 atoms, 4 k-points, 785 empty bands, 150 eV screening cutoff): 17 s on 16 vCPUs (AMD EPYC).", "Our DFT code, DD-RSH-CAM single point (8 atoms, 4×4×4 k-mesh): 33 s on 16 vCPUs (AMD EPYC).", "Our DFT code, DD-RSH-CAM's screened stand-in single point with band energies (8 atoms, 4×4×4 k-mesh, bands at 2 k-points): 51 s on 16 vCPUs (AMD EPYC).", "Our DFT code, r²SCAN single point (8 atoms, 4×4×4 k-mesh): 5 s on 4 vCPUs (Intel Xeon 6975P-C).", "Our DFT code, HSE06 single point with band energies (8 atoms, 4×4×4 k-mesh, bands at 2 k-points): 51 s on 16 vCPUs (AMD EPYC).", "Our DFT code, r²SCAN single point with band energies (8 atoms, 5×5×5 k-mesh, bands at 4 k-points): 8 s on 4 vCPUs (AMD EPYC).", "Our DFT code, r²SCAN DFPT Γ-point phonons, permittivity and Born charges with their ground state (8 atoms, 75 k-points, 7×7×7 k-mesh for the density and further k-points of its own for the field's response): 69 s on 4 vCPUs (AMD EPYC 9R45).", "pydefect, finite-size charge corrections, 21 runs: 2 to 4 s each on 4 vCPUs, summing to 49 s.", "Its runs, timed or not, include those on the perfect crystal, and the semilocal search for the defect's structures."]}}